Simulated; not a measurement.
{"formula": "W3MoTe4Se4", "space_group": "P3m1", "property": "refractive index and optical absorption", "method": {"name": "r²SCAN+rVV10 by independent particles, moved to HSE06's gap, without excitons, local fields, phonons or spin–orbit coupling", "program": "dft", "known_error": "In our test on PbTe, whose gap spin–orbit coupling nearly closes, this method falsely made it a solar cell of 28% efficiency."}, "notes": ["Local fields would lower the index and the absorption most for light polarised perpendicular to its layers. In our tests on four layered semiconductors, that index less the one within the layers was 0.2 to 0.6 too high, so a large birefringence may be half the real one, and a small one many times too small or of the wrong sign. If p, d or f levels of W and Te form a band edge, spin–orbit coupling mixes them, which can brighten a weak or forbidden transition, though not one that parity forbids, and can shrink the spread between polarisations.", "The remaining notes are on the crystal's structure and ground state.", "The ground state's two gaps alone don't show whether spin–orbit coupling has inverted the bands.", "With spin–orbit coupling a gap in r²SCAN+rVV10 is usually too narrow, unless the bands are inverted, so it needn't be nearer the real one than the gap without."], "caution": "Some of these results are doubtful; see the notes after them.", "values": {"refractive_index_at_long_wavelengths": 3.75, "electronic_permittivity": 14.1, "refractive_index_at_589_nm": 4.35, "refractive_index_at_589_nm_by_polarisation": {"across c": 4.67, "along c": 3.71}, "birefringence_at_long_wavelengths": 0.769, "birefringence_at_589_nm": 0.957, "abbe_number": null, "onset_of_direct_absorption_at_1_per_μm_eV": 1.49, "onset_above_band_gap_eV": 0.91, "onset_of_direct_absorption_at_10_per_μm_eV": 1.8, "direct_absorption_at_589_nm_per_μm": 23, "efficiency_of_an_ideal_solar_cell_0.5_μm_thick_by_direct_absorption_percent": 8.7}, "structure": {"cell": {"a": 3.415, "c": 27.37}, "sites": [["W", "1a", 0, 0, 0], ["W", "1a", 0, 0, 0.4854], ["W", "1b", "1/3", "2/3", 0.7357], ["Mo", "1b", "1/3", "2/3", 0.2493], ["Te", "1a", 0, 0, 0.6681], ["Te", "1a", 0, 0, 0.8033], ["Te", "1b", "1/3", "2/3", 0.0676], ["Te", "1b", "1/3", "2/3", 0.9324], ["Se", "1a", 0, 0, 0.19], ["Se", "1a", 0, 0, 0.3086], ["Se", "1b", "1/3", "2/3", 0.426], ["Se", "1b", "1/3", "2/3", 0.5449]], "relaxed_in": "r²SCAN+rVV10", "starting_structure": "a calculated one from the Alexandria database"}, "ground_state": {"method": "r²SCAN+rVV10", "program": "dft", "energy_above_hull_meV_per_atom": 61, "magnetic_order": "none"}, "notes_on_the_results": {"notes": ["Spin–orbit coupling takes much of HSE06's gap, so this spectrum, which lacks it, may be far from the real one.", "Every transition is moved up by 0.23 eV, which makes the least direct gap 0.58 eV, as in HSE06. That is also its band gap.", "The transition across r²SCAN+rVV10's least direct gap, at K, is forbidden or nearly so: its Kane energy 2|p|²/m is under 0.01 eV. The first transition at that point whose mean Kane energy is 1 eV or more lies 0.95 eV higher.", "Direct absorption that is under 1 per μm, but can still matter in a thick piece, begins at the least direct gap of 0.58 eV.", "Some polarisation reaches 1 per μm at 1.48 eV, and at 1.75 eV all of them do, a spread of 0.27 eV. By axis, it is first reached at 1.48 eV across c and 1.75 eV along c.", "Up to 8 eV, the mean ε₂, smoothed by 0.1 eV, has peaks of 17 at 2.7 eV and 17 at 4.7 eV.", "Light of 589 nm lies above the direct gap, so the index there is the real part of a complex one, which we haven't tested and which can change fast with the wavelength. The mean index rises by 0.0368 from 656 to 486 nm, for an Abbe number of 90.8, which doesn't count, since the crystal absorbs at or near those wavelengths.", "Sunlight (AM1.5G) offers 63.3 mA/cm² above the band gap of 0.58 eV, of which a film 500 nm thick on a mirror, with no reflection at its front, absorbs 32.0. With only the radiative loss of a perfect absorber with that gap, a film's efficiency would be 8.7%.", "Spin–orbit coupling, which is left out, narrows the least direct gap by 0.26 eV, and may move the onsets by as much. A solar cell's efficiency could be far from this one.", "Spin–orbit coupling may invert these bands, which would make this spectrum's edge false.", "The onsets share the error of HSE06's gap. In our tests on 27 semiconductors to which it gave under 1 eV, HSE06 missed the measured gap by 0.2 eV on average.", "The remaining notes are on the crystal's structure and ground state.", "In r²SCAN+rVV10, a gap as narrow as this crystal's is often half the real one, or less."]}, "run_times": {"this_property": ["HSE06 single point with band energies (12 atoms, 64 k-points, bands at 5 k-points): 59 s on 16 vCPUs (Intel Xeon).", "HSE06 single point (12 atoms, 64 k-points): 36 s on 16 vCPUs (Intel Xeon).", "r²SCAN+rVV10 single point with independent-particle optics (12 atoms, 144 k-points, 164 bands, k·p interpolation between the k-points): 2.6 min on 4 vCPUs (Intel Xeon).", "r²SCAN+rVV10 single point with independent-particle optics (12 atoms, 144 k-points, 1 k-point for the optics, 36 empty bands): 2.1 min on 4 vCPUs (Intel Xeon).", "Together these used 44 vCPU-minutes."]}}